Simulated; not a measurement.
{"formula": "Sr2Au3Sn4Bi", "space_group": "P-4m2", "property": "plasma frequency and Fermi velocity", "method": {"name": "r²SCAN", "program": "The DFT code and BoltzTraP2 26.3.1", "known_error": "In our tests on 28 metals, its plasma frequencies missed the measured ones by 13% in the median and were mostly too high, most of all in the magnets Fe and FeSn, at 1.7 and 2.6 times the measured."}, "notes": ["BoltzTraP2 interpolated the bands from 495 irreducible k-points. The sums over the Fermi surface are at 300 K, without spin–orbit coupling. The plasma frequency is Drude's, unscreened. All electrons are taken to have one mean free path λ, which isn't calculated. Correlations that make electrons heavier are left out.", "The remaining notes are on the crystal's structure and ground state.", "r²SCAN puts grey tin, the reference for Sn, about 0.1 eV per atom too far below white tin, the metal (against the real difference in Mehl et al., arXiv:2010.07168). So a metal's formation energy can be about 0.1 eV too high for each Sn atom, as our fit to measured intermetallics also finds, with a wide scatter. That changes its energy above the hull only where elemental Sn is a competing phase."], "structure": {"cell": {"a": 4.86, "c": 11.503}, "sites": [["Sr", "2g", 0, 0.5, 0.2618], ["Au", "1a", 0, 0, 0], ["Au", "2g", 0, 0.5, 0.6234], ["Sn", "1c", 0.5, 0.5, 0.5], ["Sn", "1d", 0, 0, 0.5], ["Sn", "2g", 0, 0.5, 0.8547], ["Bi", "1b", 0.5, 0.5, 0]], "relaxed_in": "r²SCAN", "starting_structure": "a calculated one from the Alexandria database"}, "values": {"plasma_frequency_eV": 3.31, "rms_fermi_velocity_1e5_m_per_s": 5.92, "resistivity_times_mean_free_path_1e-16_ohm_m2": 29.1, "lowest_plasma_frequency_eV": 1.78, "highest_plasma_frequency_eV": 3.86, "resistivity_times_mean_free_path_along_best_axis_1e-16_ohm_m2": 22.2, "resistivity_times_mean_free_path_along_worst_axis_1e-16_ohm_m2": 76.6}, "ground_state": {"method": "r²SCAN", "program": "dft", "energy_above_hull_meV_per_atom": 99, "magnetic_order": "none"}, "notes_on_the_results": {"notes": ["The plasma frequency is 3.86 eV in the ab plane and 1.78 along c, with a root mean square of 3.31. On their own k-mesh, these sums have 0.33 states per eV and atom at the Fermi level.", "The resistivity times λ is 22.2 × 10⁻¹⁶ Ω m² in the ab plane and 76.6 along c, with a harmonic mean of 29.1."]}, "run_times": {"this_property": ["r²SCAN single point with band energies (10 atoms, 192 k-points, bands at 40 k-points): 30 s on 4 vCPUs (AMD EPYC).", "r²SCAN single point with band energies, 6 runs (10 atoms, 192 k-points): from 15 s (bands at 90 k-points) to 43 s (bands at 320 k-points) on 16 vCPUs (AMD EPYC), summing to 3.1 min.", "BoltzTraP2, band interpolation and Boltzmann transport, 4 runs (10 atoms): from 3 s (5 bands, 40 irreducible k-points) to 4 s (4 bands, 495 irreducible k-points) on 4 vCPUs (AMD EPYC), summing to 15 s.", "Together these used 53 vCPU-minutes."]}}